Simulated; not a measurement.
{"formula": "C13H10N4S", "space_group": "C2/c", "property": "Bader charges", "method": {"name": "r²SCAN+rVV10, with Bader's analysis of the density", "program": "our DFT code", "known_error": "In our tests on over 100 crystals, our DFT code's and VASP's mean charges of an element differed by 0.01 e in the median, and by about 0.3 e at most, in perchlorates, where our DFT code's match a calculation with all the electrons."}, "notes": ["Sites are numbered by element in the order of the structure's list, and are given only where an element's atoms differ by 0.05 e or more.", "A Bader charge is not an oxidation state: in a salt it's usually smaller, and in an alloy it also counts how the atoms share the space.", "Our own script averages the atoms' charges, and gives any maximum of the density on a bond between two like atoms of a non-metal or metalloid to those atoms."], "caution": "The crystal's structure or ground state is in some doubt; see the notes after the results.", "structure": {"cell": {"a": 14.686, "b": 11.806, "c": 6.744, "beta": 95.74}, "sites": [["C", "4e", 0, 0.0044, 0.25], ["C", "8f", 0.0772, 0.3468, 0.9336], ["C", "8f", 0.1035, 0.2616, 0.8091], ["C", "8f", 0.1385, 0.434, 0.9844], ["C", "8f", 0.1887, 0.2608, 0.736], ["C", "8f", 0.2246, 0.434, 0.9152], ["C", "8f", 0.2497, 0.3477, 0.791], ["H", "8f", 0.0116, 0.343, 0.9934], ["H", "8f", 0.1196, 0.5006, 0.0828], ["H", "8f", 0.1821, 0.1527, 0.2586], ["H", "8f", 0.2066, 0.1917, 0.6416], ["H", "8f", 0.2264, 0, 0.0398], ["N", "8f", 0.0456, 0.1662, 0.7654], ["N", "8f", 0.0764, 0.0621, 0.7753], ["S", "4e", 0, 0.1475, 0.25]], "relaxed_in": "r²SCAN+rVV10", "starting_structure": "a measured one from the Crystallography Open Database"}, "values": {"mean_charges_e": {"C": 0.08, "H": 0.09, "N": -0.45, "S": -0.12}, "charges_of_unlike_sites_e": {"C1": 0.66, "C2": 0.0, "C3": 0.28, "C4": -0.02, "C5": 0.0, "C6": -0.02, "C7": -0.03, "H1": 0.08, "H2": 0.06, "H3": 0.11, "H4": 0.09, "H5": 0.08, "N1": -0.36, "N2": -0.55}, "mean_basin_volumes_Å3": {"C": 10.7, "H": 6.4, "N": 11.3, "S": 31.7}}, "ground_state": {"method": "r²SCAN+rVV10", "program": "our DFT code", "energy_above_hull_meV_per_atom": 317, "magnetic_order": "none"}, "notes_on_the_results": {"notes": ["The basins leave out 4% of the cell, where the density is under 0.001 electrons per bohr³.", "The remaining notes are on the crystal's structure and ground state.", "Its volume ends 7% smaller than in the measured structure from which it began. The calculation leaves out thermal and zero-point expansion.", "In our tests on crystals of molecules, so narrow a gap in r²SCAN+rVV10 was typically 25 to 40% narrower than HSE06's, which may itself be too narrow."]}, "run_times": {"this_property": ["Our DFT code, r²SCAN+rVV10 single point with Bader charges (56 atoms, 75 k-points): 24 s on 16 vCPUs (AMD EPYC)."]}}